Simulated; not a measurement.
{"material": "amorphous SiO₂/largely crystalline HfO₂ with an oxide layer of Dy, at 10.9×10¹⁴ cations/cm²", "family": "thinner and thicker dipole layers between amorphous silica and largely crystalline hafnia", "design": {"dopant": "Dy", "codopant": null, "share": 50, "cations": 12}, "added_cations_1e14_per_cm2": {"Dy": 10.88}, "method": "Learned potentials made this structure. NEP89 quenched the two films, and PET-MAD relaxed them, and then, with every mass set to 25 u, melted the middle of the stack at 5000 K, held it at 3200 K for 4.5 ps, cooled it to 1400 K in 9 ps and then to 100 K, and relaxed it. r²SCAN in our DFT code at 500 eV (PAW, Γ point, dipole correction) then relaxed it for up to 12 steps, towards 0.12 eV/Å. Atoms tagged 0 stayed where the potentials put them, and those tagged 2 moved as one body. The undoped stacks' and crystalline oxides' values were calculated beforehand in our DFT code, with the same PAW files. A threshold shift is the vacuum step of a blank, which is the same stack with a layer of HfO₂, less this stack's. The learned potential is poor for open 4f shells, so it melted Y in place of Dy, and only the DFT relaxation tells the two apart. There Dy is trivalent, with its 4f electrons held in the core, so their levels are left out of the gap. The blank's layer has as many cations as this one. What HSE06 adds to the blank is taken from a blank with eight. No cell was tested for whether bonds still join the silica to the hafnia.", "check_against_measurements": "At this dose the method failed its check. With La, Al and Y, mean shifts from the blank were 0.37 V off, where predicting no shift gives 0.29, though the three came out in the measured order. From the stack with no layer, which wasn't the check's zero, they were 0.20 V off. The measured values were interpolated or scaled from other doses, and the other elements and quantities are unchecked at this one. Measured with Dy alone, in other stacks: about −0.25 V from a 1 nm cap, of which an unknown share reached the interface (Van Elshocht et al., Journal of Vacuum Science and Technology B 27, 209, 2009).", "limits": "There is no silicon channel, gate metal or fixed charge, and the layer was put at the interface by hand. The potentials have no explicit long-range electrostatics. PET-MAD's energies favour large dipoles more than r²SCAN's do, so it probably exaggerates differences between layers. The slab's free faces can set its gap. The melt's height is fixed by an assumed volume for each oxide, which the added thickness mostly repeats.", "note": "This is one small glass. Its step scatters from glass to glass by 0.6 to 1.2 V, depending on the layer, so only the mean of many is a prediction. A state's shares are as our DFT code divides it among the atoms, and another division would give other shares.", "caution": "Some of these results are doubtful; see the notes after them.", "zero_of_the_shifts": "The blank only adds HfO₂ to HfO₂, which should shift nothing, yet its vacuum step lies 0.41 ± 0.05 V from that of the stack with no layer, for an unknown cause. So the zero of these shifts is unsure by about that much, and those from the blank were mostly more negative than the measured ones.", "threshold_shift_of_all_cells_V": {"mean": -0.648, "standard_error": 0.07, "cells": 127, "mean_from_the_stack_with_no_layer": -0.243}, "r2SCAN": {"vacuum_step_hafnia_less_silica_eV": -0.113, "slab_gap_eV": 3.99, "highest_filled_state_shares": {"O": 0.96, "Si": 0.02, "Hf": 0.01, "Dy": 0.01}, "lowest_empty_state_shares": {"O": 0.65, "Si": 0.13, "Hf": 0.01, "Dy": 0.21}, "threshold_shift_V": -1.123, "largest_force_left_eV_per_angstrom": 0.805, "dopants": {"Dy": {"effective_coordination_number": 5.14, "oxygen_bond_angstrom": 2.265, "share_of_its_oxygens_on_Si": 0.49, "share_of_its_oxygens_on_Hf": 0.54}}, "Si_O_Si_bridges": 39, "oxygens_on_one_Si": 18, "O_O_bonds": 0}, "structure_from_the_learned_potentials": {"cell_angstrom": [10.5, 10.5, 31.0], "elements": "O Si O O Si Si O O O O O Si O Si O Si O O Si O O O O Si Si O Si O Si O Si O O O Si Si O O Si O O O Si O Si O Si Si Si O O O Si Si O O O Si O O O O O O O Si O O O O O O O O O Hf Hf O O O O O O O O Hf O O O O O O O Hf O O O O O O Hf Hf O O O O Hf O Hf Hf O O O Hf Hf O O O O Hf O O O Hf O Hf O O O Hf Hf Hf O Hf O Hf O Hf Hf Hf Hf O O Hf Dy O O O Dy Dy Dy Dy O O O Dy O Dy Dy Dy O O O O Dy Dy O O O O O O O Dy", "tags": "100000110010011000101101101111001010101110010001001100001110001000001010212211122222122112221212211112211111122111121221112122222222221111221111111111111111111111111111111111", "positions_angstrom": [[8.377, 9.303, 9.786], [5.124, 1.172, 6.391], [5.323, 3.706, 8.729], [8.865, 1.651, 6.094], [7.66, 2.62, 6.612], [10.136, 1.412, 7.064], [8.034, 3.2, 12.093], [3.051, 0.478, 10.677], [8.237, 4.099, 6.36], [4.528, 6.225, 8.735], [6.94, 9.624, 11.961], [8.641, 9.618, 8.22], [7.549, 8.554, 5.369], [6.141, 1.978, 14.572], [2.1, 2.448, 12.259], [0.167, 6.698, 8.755], [8.772, 8.165, 7.518], [3.753, 8.69, 9.196], [2.686, 9.843, 9.551], [9.89, 0.076, 7.942], [0.335, 1.319, 10.546], [5.602, 2.621, 13.11], [0.75, 8.021, 7.958], [6.672, 9.444, 13.584], [4.152, 8.774, 14.885], [2.434, 0.303, 8.254], [7.402, 8.537, 10.863], [8.037, 7.267, 11.648], [1.954, 1.641, 10.91], [3.497, 4.707, 10.272], [5.025, 7.752, 8.779], [9.002, 6.321, 5.55], [6.147, 2.107, 10.531], [10.246, 2.674, 8.092], [1.063, 7.896, 11.256], [6.013, 2.256, 8.925], [5.039, 8.697, 16.292], [3.163, 4.462, 7.331], [0.273, 2.677, 9.601], [0.37, 6.526, 15.748], [0.669, 2.667, 14.662], [3.552, 1.296, 6.01], [1.809, 5.321, 7.029], [5.235, 8.613, 13.611], [9.44, 5.14, 6.578], [1.423, 5.681, 8.582], [2.34, 0.419, 6.644], [9.514, 5.796, 16.31], [8.935, 7.883, 5.91], [7.305, 10.165, 7.496], [1.433, 9.097, 10.231], [10.012, 5.25, 12.598], [4.047, 4.688, 8.723], [1.264, 8.144, 6.409], [5.156, 1.198, 8.028], [0.493, 4.634, 6.309], [6.121, 7.902, 9.988], [6.43, 3.146, 11.796], [10.189, 3.98, 10.29], [9.471, 5.82, 8.056], [0.996, 1.225, 6.239], [10.416, 8.448, 5.506], [7.849, 8.631, 14.304], [2.024, 6.709, 6.163], [6.22, 2.295, 5.9], [6.49, 9.203, 6.448], [7.465, 2.416, 8.217], [5.609, 8.139, 7.303], [10.427, 6.969, 10.307], [2.268, 9.375, 6.122], [1.925, 2.819, 9.698], [5.518, 10.246, 5.713], [4.419, 5.032, 25.581], [2.918, 5.262, 21.354], [6.903, 10.281, 23.814], [8.378, 3.282, 25.2], [9.724, 6.954, 21.407], [5.622, 8.392, 22.008], [5.995, 10.276, 20.317], [1.653, 3.278, 23.815], [4.421, 8.53, 25.578], [6.9, 3.282, 23.818], [9.626, 3.29, 23.613], [4.421, 1.531, 25.578], [2.889, 3.349, 19.687], [5.788, 5.032, 24.108], [4.378, 10.283, 23.621], [3.139, 8.54, 21.374], [7.959, 3.575, 20.428], [1.653, 6.778, 23.817], [1.979, 1.526, 25.628], [9.673, 1.533, 25.567], [7.896, 6.44, 20.628], [0.54, 5.029, 24.1], [10.314, 0.042, 19.565], [7.233, 8.532, 25.629], [1.978, 5.026, 25.63], [0.405, 1.532, 21.934], [1.905, 1.392, 17.538], [2.176, 5.42, 18.179], [0.765, 2.747, 16.62], [0.543, 8.527, 24.098], [4.375, 6.784, 23.622], [5.503, 5.009, 21.893], [7.26, 8.759, 18.401], [0.252, 3.296, 19.8], [6.776, 1.668, 20.382], [8.71, 5.359, 14.921], [6.806, 8.368, 20.287], [0.543, 1.528, 24.097], [7.234, 1.53, 25.628], [7.52, 2.691, 15.069], [8.523, 8.794, 21.15], [9.838, 10.26, 21.489], [4.044, 3.264, 21.446], [1.979, 8.529, 25.628], [7.392, 1.391, 18.46], [6.902, 6.781, 23.818], [1.656, 10.279, 23.812], [1.438, 4.978, 19.945], [8.417, 1.298, 21.451], [6.507, 4.769, 18.072], [9.672, 5.034, 25.574], [9.634, 3.109, 21.463], [9.673, 8.53, 25.569], [8.379, 6.78, 25.201], [4.373, 3.287, 23.623], [9.626, 6.782, 23.613], [7.231, 5.031, 25.631], [3.124, 3.277, 25.207], [8.379, 10.28, 25.198], [5.79, 1.531, 24.106], [9.629, 10.282, 23.613], [3.126, 10.277, 25.204], [0.368, 8.564, 22.023], [6.577, 5.015, 20.102], [5.525, 1.687, 22.0], [4.137, 6.906, 21.544], [3.125, 6.777, 25.207], [5.791, 8.532, 24.106], [4.173, 10.28, 21.35], [5.388, 6.836, 19.789], [0.02, 4.982, 21.906], [2.403, 6.716, 16.486], [1.629, 4.651, 11.464], [3.189, 7.467, 14.731], [3.401, 10.198, 15.024], [8.491, 6.72, 17.092], [4.005, 4.099, 17.732], [3.098, 2.875, 14.246], [8.532, 5.196, 11.041], [9.307, 3.528, 13.89], [4.34, 6.002, 16.836], [3.056, 1.504, 21.621], [2.535, 3.753, 16.15], [8.861, 10.356, 17.978], [6.45, 0.413, 14.258], [6.277, 7.067, 17.218], [7.914, 3.119, 17.241], [3.361, 10.141, 17.287], [0.308, 8.348, 12.556], [2.302, 6.875, 11.463], [9.86, 4.317, 16.992], [6.16, 4.736, 11.491], [9.431, 7.248, 13.726], [4.35, 6.062, 12.009], [2.237, 8.382, 17.359], [3.222, 4.733, 13.091], [3.442, 0.053, 19.482], [4.945, 2.356, 15.589], [9.565, 1.618, 16.899], [5.404, 3.209, 19.901], [0.324, 6.628, 19.879], [1.73, 1.422, 19.788]]}, "structure_after_r2SCAN": {"cell_angstrom": [10.5, 10.5, 31.0], "elements": "O Si O O Si Si O O O O O Si O Si O Si O O Si O O O O Si Si O Si O Si O Si O O O Si Si O O Si O O O Si O Si O Si Si Si O O O Si Si O O O Si O O O O O O O Si O O O O O O O O O Hf Hf O O O O O O O O Hf O O O O O O O Hf O O O O O O Hf Hf O O O O Hf O Hf Hf O O O Hf Hf O O O O Hf O O O Hf O Hf O O O Hf Hf Hf O Hf O Hf O Hf Hf Hf Hf O O Hf Dy O O O Dy Dy Dy Dy O O O Dy O Dy Dy Dy O O O O Dy Dy O O O O O O O Dy", "tags": "100000110010011000101101101111001010101110010001001100001110001000001010212211122222122112221212211112211111122111121221112122222222221111221111111111111111111111111111111111", "positions_angstrom": [[8.429, 9.297, 9.78], [5.124, 1.172, 6.391], [5.323, 3.706, 8.729], [8.865, 1.651, 6.094], [7.66, 2.62, 6.612], [10.136, 1.412, 7.064], [7.928, 3.151, 12.067], [3.029, 0.447, 10.67], [8.237, 4.099, 6.36], [4.528, 6.225, 8.735], [7.157, 9.624, 11.982], [8.641, 9.618, 8.22], [7.549, 8.554, 5.369], [6.045, 1.888, 14.541], [2.02, 2.409, 12.196], [0.167, 6.698, 8.755], [8.772, 8.165, 7.518], [3.753, 8.69, 9.196], [2.669, 9.816, 9.545], [9.89, 0.076, 7.942], [0.286, 1.251, 10.501], [5.472, 2.521, 13.089], [0.75, 8.021, 7.958], [6.602, 9.371, 13.507], [4.034, 8.79, 14.435], [2.434, 0.303, 8.254], [7.443, 8.523, 10.833], [8.02, 7.22, 11.592], [1.899, 1.579, 10.869], [3.445, 4.647, 10.22], [5.025, 7.752, 8.779], [9.002, 6.321, 5.55], [6.083, 2.106, 10.53], [10.246, 2.674, 8.092], [1.025, 7.864, 11.258], [6.013, 2.256, 8.925], [4.983, 8.725, 15.778], [3.163, 4.462, 7.331], [0.221, 2.644, 9.613], [0.469, 6.334, 15.361], [0.645, 2.72, 14.502], [3.552, 1.296, 6.01], [1.809, 5.321, 7.029], [5.131, 8.673, 13.167], [9.44, 5.14, 6.578], [1.423, 5.681, 8.582], [2.34, 0.419, 6.644], [9.626, 5.815, 16.169], [8.935, 7.883, 5.91], [7.305, 10.165, 7.496], [1.426, 9.068, 10.248], [9.807, 5.224, 12.584], [4.047, 4.688, 8.723], [1.264, 8.144, 6.409], [5.156, 1.198, 8.028], [0.493, 4.634, 6.309], [6.143, 7.992, 9.946], [6.315, 3.147, 11.816], [10.136, 3.933, 10.318], [9.471, 5.82, 8.056], [0.996, 1.225, 6.239], [10.416, 8.448, 5.506], [7.497, 8.319, 14.39], [2.024, 6.709, 6.163], [6.22, 2.295, 5.9], [6.49, 9.203, 6.448], [7.465, 2.416, 8.217], [5.609, 8.139, 7.303], [10.407, 6.958, 10.3], [2.268, 9.375, 6.122], [1.871, 2.77, 9.677], [5.518, 10.246, 5.713], [4.374, 5.0, 25.067], [2.888, 5.186, 20.928], [6.858, 10.249, 23.299], [8.333, 3.249, 24.686], [9.708, 6.935, 20.872], [5.589, 8.36, 21.489], [5.983, 10.24, 19.845], [1.608, 3.246, 23.3], [4.376, 8.498, 25.063], [6.855, 3.25, 23.304], [9.58, 3.258, 23.099], [4.376, 1.499, 25.064], [2.882, 3.288, 19.192], [5.743, 5.0, 23.594], [4.333, 10.251, 23.106], [3.092, 8.496, 20.924], [7.997, 3.532, 19.733], [1.608, 6.746, 23.302], [1.934, 1.494, 25.114], [9.628, 1.501, 25.052], [7.859, 6.419, 20.185], [0.494, 4.996, 23.585], [10.292, 0.048, 19.075], [7.188, 8.5, 25.115], [1.933, 4.994, 25.115], [0.374, 1.506, 21.405], [1.882, 1.265, 17.097], [2.456, 5.551, 17.875], [0.763, 2.755, 16.454], [0.498, 8.495, 23.583], [4.329, 6.751, 23.108], [5.491, 4.934, 21.403], [7.098, 8.733, 17.826], [0.281, 3.229, 19.272], [6.744, 1.629, 19.904], [8.584, 5.284, 14.964], [6.726, 8.316, 19.719], [0.498, 1.495, 23.582], [7.188, 1.498, 25.114], [7.369, 2.698, 14.998], [8.512, 8.791, 20.429], [9.766, 10.236, 20.98], [4.031, 3.221, 20.949], [1.934, 8.497, 25.114], [7.419, 1.27, 18.031], [6.857, 6.749, 23.304], [1.61, 10.247, 23.297], [1.474, 4.948, 19.475], [8.377, 1.314, 20.982], [6.591, 4.906, 17.598], [9.626, 5.001, 25.06], [9.629, 3.08, 20.918], [9.628, 8.498, 25.055], [8.334, 6.747, 24.687], [4.328, 3.254, 23.109], [9.581, 6.75, 23.098], [7.186, 4.999, 25.117], [3.079, 3.245, 24.693], [8.334, 10.248, 24.684], [5.745, 1.498, 23.592], [9.584, 10.25, 23.098], [3.08, 10.245, 24.69], [0.298, 8.546, 21.502], [6.561, 5.035, 19.624], [5.499, 1.676, 21.492], [4.089, 6.864, 21.05], [3.08, 6.745, 24.693], [5.746, 8.5, 23.592], [4.155, 10.211, 20.869], [5.323, 6.757, 19.358], [0.003, 4.942, 21.376], [2.52, 6.538, 16.048], [1.661, 4.596, 11.392], [3.264, 7.359, 14.164], [3.246, 10.181, 14.541], [8.825, 7.056, 16.804], [4.188, 4.098, 17.336], [2.988, 2.744, 14.138], [8.416, 5.125, 10.998], [9.198, 3.471, 13.849], [4.504, 5.933, 16.18], [3.048, 1.456, 21.151], [2.504, 3.794, 15.972], [8.87, 10.273, 17.493], [6.457, 0.331, 14.225], [6.52, 7.126, 16.391], [7.992, 3.164, 17.145], [3.383, 10.116, 16.868], [0.28, 8.259, 12.585], [2.254, 6.822, 11.435], [9.941, 4.394, 16.954], [6.05, 4.741, 11.601], [9.32, 7.144, 13.64], [4.192, 6.235, 12.357], [2.359, 8.282, 16.752], [3.105, 4.656, 13.096], [3.419, -0.037, 19.036], [4.81, 2.152, 15.564], [9.532, 1.642, 16.512], [5.414, 3.197, 19.353], [0.284, 6.546, 19.341], [1.723, 1.346, 19.365]]}, "notes_on_the_results": {"known_limit": "Where our DFT code holds a lanthanide's 4f shell in the core, it uses pslibrary's PAW files with an added f projector. That projector was set by agreement with VASP, so a repeat in VASP isn't wholly independent. "}, "run_times": ["melt and quench of 2 cells with the learned potential PET-MAD, 64 runs (174 atoms): 2,479 to 5,408 s each on 4 vCPUs (AMD EPYC, Intel Xeon).", "r²SCAN relaxation in our DFT code, 127 runs (174 atoms): 151 to 1,354 s each on 16 vCPUs (AMD EPYC, Intel Xeon).", "HSE06 single point in our DFT code, 4 runs (174 atoms): 646 to 1,273 s each on 16 vCPUs (AMD EPYC, Intel Xeon)."]}